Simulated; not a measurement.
{"formula": "SrBPO5", "space_group": "P3_121", "property": "band gap under pressure", "method": {"name": "r²SCAN, from cells of slightly less and more volume with the shape and atoms relaxed, at 0 K", "program": "dft", "known_error": "In our tests of r²SCAN on nine mostly stiff crystals without moments, the gap's dE/d ln V was on average 1.0 eV from the measured one and its dE/dP 7 meV per GPa, though a soft crystal's error per GPa can be many times that."}, "notes": ["The remaining notes are on the crystal's structure and ground state.", "The gap in r²SCAN is typically 20 to 30% too narrow, by our tests."], "values": {"gap_slope_with_pressure_meV_per_GPa": 46.3, "gap_slope_with_log_volume_eV": -4.54, "least_direct_gap_slope_with_log_volume_eV": -4.54, "hydrostatic_bulk_modulus_GPa": 98.0}, "structure": {"cell": {"a": 6.864, "c": 6.823}, "sites": [["Sr", "3a", 0.3936, 0, "1/3"], ["B", "3a", 0.9013, 0, "1/3"], ["P", "3b", 0.4047, 0, "5/6"], ["O", "3b", 0.9557, 0, "5/6"], ["O", "6c", 0.1381, 0.5869, 0.3119], ["O", "6c", 0.1498, 0.3373, 0.0387]], "relaxed_in": "r²SCAN", "starting_structure": "a measured one from the Crystallography Open Database"}, "ground_state": {"method": "r²SCAN", "program": "dft", "energy_above_hull_meV_per_atom": 0, "band_gap_eV": 6.28, "magnetic_order": "none"}, "notes_on_the_results": {"notes": ["With 2% less and more volume (steps of 0.02 in ln V), and the shape and atoms relaxed, the pressure changes by +2.06 and −1.86 GPa, which is a bulk modulus of 98.0 GPa. Each 1% of volume changes a by 0.36% and c by 0.28%.", "The r²SCAN gap changes by +90 meV when squeezed and by −91 meV when stretched, so dE/d ln V is −4.54 eV and dE/dP is 46.3 meV per GPa.", "The gap stays direct, so the least direct gap has nearly the same slope."]}, "run_times": {"this_property": ["r²SCAN relaxation in a fixed cell, 5 runs (24 atoms, 144 k-points): from 8 s (1 step) to 22 s (6 steps) on 16 vCPUs (AMD EPYC), summing to 72 s.", "r²SCAN single point with band energies, 3 runs (24 atoms, 48 k-points, bands at 50 k-points): 12 to 14 s each on 16 vCPUs (AMD EPYC), summing to 39 s.", "Together these used 30 vCPU-minutes."]}}